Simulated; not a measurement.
{"material": "A free film of antipolar orthorhombic (Pbca) Hf0.5Zr0.5O2 with (211) faces, 5 layers of cations thick, at its crystal's own lattice, with 4 × (O replaced by NH) on each face of the cell", "series": ["A free film of antipolar orthorhombic (Pbca) Hf0.5Zr0.5O2 with (211) faces, 5 layers of cations thick, at its crystal's own lattice, with both faces ended alike. What changes is the ending.", "A free film of a compound in the phase antipolar orthorhombic (Pbca) with (211) faces, 5 layers of cations thick, at its crystal's own lattice, with 4 × (O replaced by NH) on each face of the cell. What changes is the compound."], "method": "Plane-wave PAW DFT in VASP 6.6.1, with static nuclei and a 600 eV cutoff, on a neutral periodic film of Zr20Hf20O72N8H8 with 14 Å of vacuum and a dipole correction. It was cut from the crystal's r²SCAN+rVV10 structure (indexed on a cell of 10.023, 5.238 and 5.063 Å at 90.0°, 90.0° and 90.0°), with a face of 7.286 × 12.391 Å at 88.9°. Hf and Zr fill alternate planes, which cross the film. Energies are on a 1×1 k-mesh that is shifted off Γ. Levels are on a 2×2 one with Γ, which can miss a band's edge, and so are HSE06's energies, as differences from r²SCAN+rVV10's. One-shot HSE06 is HSE06's energy and levels on r²SCAN+rVV10's orbitals, without self-consistency. There is no vibrational energy, substrate or electrode. The learned potential PET-MAD, with an electrostatic term of ours, relaxed 1983 arrangements of a face on 1 cut of the crystal, with the inside held, and then 48 whole films. It also relaxed 7 starts made from the forms that like films take at another thickness or strain, in a smaller cell or in a like compound, or from its own with Hf and Zr exchanged. This film comes from such a start. With steps from PET-MAD, r²SCAN+rVV10 relaxed 11 structures, and this is the lowest that keeps the phase. The others ended +0.15, +0.22, +0.40, +0.45, +0.49, +0.54, +0.57, +0.59, +0.59 and +0.62 eV from it. No larger cell was searched, and no other phase unless this film or a like one fell into it. Every atom was free, with no symmetry. The other functionals' values are single points on that structure and on its crystal's. By our own marks, a film keeps its phase if at most a twentieth of its middle layers' bonds break, as few are new, and as vectors they lie within 0.35 Å of the crystal's on average. A bond that moves by over 1.2 Å counts as broken.", "known_errors": ["We have no measured energy for this sort of ending.", "The crystals' ionisation energies in HSE06, one-shot or self-consistent, against 9 from photoemission on oxides and GaN: 7% off on average (our mark is 10%), and 3 are too large in size; the changes between them are 71% off (mark 50%), and 24 of 27 go the right way. This missed our marks.", "A search with twice the effort, from another seed, found a lower form, by over 0.02 J/m², in 3 of 34 films with an ending or moved ions that keep their phase. The largest gain was 0.09 J/m², or 8% of their mean surface energy.", "The records give the forms so found, but a film with no such start may have missed as much.", "With hydrogen on the faces, the levels depend on which of several nearly tied arrangements is lowest. In 33 of our first 94 watered films with several forms, those within 0.1 eV of each other differed by over 0.5 eV in the vacuum's step, and by up to 1.9 eV, or 30% of an ionisation energy.", "In PBEsol, Quantum ESPRESSO's energies for each area differ from VASP's by 1.1% on average, in 82 of our bare films.", "On average over the 306 of our bare Hf0.5Zr0.5O2 films that had both, one-shot HSE06 differs from self-consistent HSE06 by 0.2% in the energy for each area, +0.05 eV (+0.6%) in the ionisation energy and +0.13 eV (+2.4%) in the gap."], "thickness_at_the_crystal's_density_nm": 1.47, "r²SCAN+rVV10_phase": "Of the 106 bonds that its middle has as cut, it has broken 0, and it has made 0 new. As vectors they lie 0.03 Å from the crystal's. The coordination there is 6.9. So it keeps its phase.", "energies": {"about": "The film's energy over that of its crystal and the gases, for the area of its two faces, so it's their mean. The cell takes up 8 NH3 and gives off 8 H2O, as free molecules at 0 K.", "surface_energy_J_per_m2": {"r²SCAN+rVV10": 2.27, "r²SCAN": 2.041, "PBEsol": 1.891, "LDA": 2.135, "one-shot HSE06": 1.863, "spread_as_percent_of_the_main_value": 18}, "the_compound's_usual_phase": "monoclinic (P2₁/c)", "the_film's_energy_over_that_phase's_crystal_and_the_gases_meV_per_cation": {"r²SCAN+rVV10": 660.9, "r²SCAN": 615.8, "PBEsol": 573.6, "LDA": 628.2, "one-shot HSE06": 579.4}, "its_own_crystal's_part_of_that_meV_per_cation": {"r²SCAN+rVV10": 21.6, "r²SCAN": 40.9, "PBEsol": 40.9, "LDA": 26.8, "one-shot HSE06": 54.8}, "coverage": "4.43 × (O replaced by NH) per nm²", "energy_of_the_change_from_the_bare_film_eV": {"for": "each (O replaced by NH)", "r²SCAN+rVV10": 1.003, "r²SCAN": 1.035, "PBEsol": 0.913, "LDA": 0.91, "one-shot HSE06": 0.945, "methods_agree_on_the_sign": "yes"}}, "r²SCAN+rVV10_stress": {"about": "The film's stress beyond its crystal's, as the mean of its two faces. It's positive where a face would shrink, and x is along the cell's first axis.", "surface_stress_N_per_m": {"xx": 3.02, "yy": 3.14, "xy": 0.27}}, "levels_eV": {"the_top's_vacuum_over_the_bottom's": {"r²SCAN+rVV10": -0.06, "r²SCAN": -0.06, "PBEsol": -0.05, "LDA": -0.06}, "about_the_edges": "Against the vacuum beside each face. The film's own edges are its last filled and first empty levels, wherever in the film they lie. The crystal's edges are those of the bulk, placed by the mean potential at the middle layers' cations, so they leave out surface states and confinement.", "the_film's_own_edges": {"r²SCAN+rVV10": {"top": {"ionisation_energy": 5.94, "electron_affinity": 1.9}, "bottom": {"ionisation_energy": 6.0, "electron_affinity": 1.96}, "gap": 4.04}, "one-shot HSE06": {"top": {"ionisation_energy": 6.58, "electron_affinity": 1.44}, "bottom": {"ionisation_energy": 6.64, "electron_affinity": 1.5}, "gap": 5.14}}, "the_crystal's_edges": {"r²SCAN+rVV10": {"top": {"ionisation_energy": 6.4, "electron_affinity": 1.92}, "bottom": {"ionisation_energy": 6.46, "electron_affinity": 1.98}, "gap": 4.48}, "one-shot HSE06": {"top": {"ionisation_energy": 7.15, "electron_affinity": 1.45}, "bottom": {"ionisation_energy": 7.22, "electron_affinity": 1.51}, "gap": 5.7}}, "change_in_the_crystal's_ionisation_energy_from_the_bare_film_as_the_faces'_mean": {"r²SCAN+rVV10": -1.06, "one-shot HSE06": -1.07, "methods_agree_on_the_sign": "yes"}}, "r²SCAN+rVV10_structure": {"about": "Coordinations are Hoppe's effective ones, with their weighted bond lengths. An anion's charge is Bader's, with its hydrogens'. A face's anions are those down to 1.2 Å under its outer layer of cations.", "space_group_within_0.05_A": "P1", "its_cut_leaves_two_like_faces": true, "the_crystal": {"coordination": 6.9, "bond_A": 2.141, "bader_charge_e": 2.67, "anions": ["8 O on 3 cations at 2.11 Å, -1.33 e", "8 O on 4 cations at 2.18 Å, -1.34 e"]}, "layers_of_cations_from_the_top": {"coordination": [5.8, 6.8, 6.9, 6.8, 5.8], "bond_A": [2.131, 2.146, 2.142, 2.146, 2.132], "bader_charge_e": [2.6, 2.66, 2.67, 2.65, 2.61]}, "spacings_between_them_A": [2.935, 2.948, 2.947, 2.936], "their_changes_from_the_crystal's_percent": [-0.3, 0.1, 0.1, -0.3], "each_face's_anions_and_any_foreign_ones_inside": {"top": ["2 NH on 3 cations at 2.29 Å, -1.25 e", "1 NH2 on 2 cations at 2.29 Å, -0.63 e", "2 O on 2 cations at 2.00 Å, -1.28 e", "6 O on 3 cations at 2.15 Å, -1.34 e", "4 O on 4 cations at 2.18 Å, -1.34 e"], "bottom": ["2 NH on 3 cations at 2.29 Å, -1.25 e", "1 NH2 on 2 cations at 2.29 Å, -0.63 e", "2 O on 2 cations at 2.00 Å, -1.28 e", "6 O on 3 cations at 2.15 Å, -1.34 e", "4 O on 4 cations at 2.18 Å, -1.34 e"], "inside": ["2 N on 4 cations at 2.12 Å, -1.63 e"]}, "cell_A": [[7.286, 0.0, 0.0], [0.248, 12.388, 0.0], [0.0, 0.0, 30.1]], "fractional_positions": {"H": "0.5229 0.1530 0.7677; 0.4887 0.0247 0.7651; 0.2331 0.2872 0.7612; 0.7107 0.7836 0.7597; 0.4744 0.9841 0.2404; 0.9497 0.4758 0.2392; 0.6815 0.7386 0.2359; 0.6488 0.6102 0.2323", "N": "0.4946 0.0924 0.7462; 0.2440 0.2853 0.7273; 0.7327 0.7709 0.7265; 0.2181 0.6124 0.6170; 0.9638 0.1522 0.3840; 0.4554 0.9924 0.2740; 0.9426 0.4789 0.2732; 0.6763 0.6700 0.2543", "O": "0.8847 0.9919 0.7291; 0.6113 0.4913 0.7286; 0.7517 0.2648 0.7263; 0.2162 0.7556 0.7211; 0.2512 0.9553 0.7071; 0.9906 0.5066 0.7045; 0.9948 0.1661 0.6772; 0.4844 0.6705 0.6765; 0.4797 0.1984 0.6681; 0.9644 0.6985 0.6676; 0.6120 0.9596 0.6667; 0.3474 0.4554 0.6648; 0.7348 0.3703 0.6544; 0.9833 0.9129 0.6402; 0.0960 0.3246 0.6318; 0.3565 0.8234 0.6303; 0.2412 0.0860 0.6287; 0.7174 0.5804 0.6271; 0.7409 0.1145 0.6221; 0.7171 0.7814 0.6066; 0.4741 0.3311 0.5909; 0.9746 0.4977 0.5784; 0.4736 0.9942 0.5776; 0.9673 0.0256 0.5698; 0.4791 0.5276 0.5695; 0.8478 0.2845 0.5661; 0.0924 0.7917 0.5646; 0.2220 0.1923 0.5583; 0.4637 0.7440 0.5410; 0.5962 0.1484 0.5326; 0.8367 0.6475 0.5320; 0.7269 0.9122 0.5310; 0.2103 0.4105 0.5284; 0.2258 0.9435 0.5215; 0.7139 0.4375 0.5181; 0.2096 0.6078 0.5068; 0.9652 0.1576 0.4928; 0.4689 0.3271 0.4823; 0.9581 0.8201 0.4787; 0.9691 0.3548 0.4728; 0.4538 0.8531 0.4701; 0.3407 0.1132 0.4682; 0.5813 0.6161 0.4663; 0.7123 0.0173 0.4597; 0.9527 0.5701 0.4424; 0.0866 0.9728 0.4344; 0.3291 0.4762 0.4343; 0.6998 0.2378 0.4320; 0.2132 0.7401 0.4311; 0.7100 0.7695 0.4228; 0.2086 0.2662 0.4220; 0.7000 0.4343 0.4083; 0.4579 0.9837 0.3932; 0.4439 0.6487 0.3784; 0.4630 0.1842 0.3744; 0.9390 0.6799 0.3720; 0.8208 0.9376 0.3700; 0.0798 0.4400 0.3677; 0.1913 0.8492 0.3600; 0.4395 0.3905 0.3461; 0.8308 0.3049 0.3347; 0.2155 0.0672 0.3332; 0.7008 0.5680 0.3324; 0.5639 0.8054 0.3322; 0.1900 0.5971 0.3241; 0.6993 0.0948 0.3241; 0.1828 0.2595 0.2961; 0.9202 0.8105 0.2915; 0.9626 0.0099 0.2799; 0.4272 0.5005 0.2749; 0.2879 0.7678 0.2718; 0.5651 0.2744 0.2706", "Hf": "0.9929 0.8552 0.7024; 0.5166 0.3568 0.7007; 0.2655 0.1196 0.6970; 0.7399 0.6096 0.6965; 0.9984 0.1791 0.6042; 0.4874 0.6784 0.6030; 0.7421 0.9431 0.6015; 0.2433 0.4448 0.5990; 0.4888 0.0057 0.5056; 0.9801 0.5079 0.5052; 0.7365 0.2690 0.5018; 0.2303 0.7712 0.5014; 0.4707 0.3346 0.4091; 0.9744 0.8326 0.4077; 0.2277 0.0954 0.4040; 0.7144 0.5976 0.4029; 0.9732 0.1551 0.3166; 0.7244 0.9276 0.3073; 0.2058 0.4263 0.3059; 0.4455 0.6626 0.3048", "Zr": "0.7372 0.0997 0.6964; 0.9743 0.3385 0.6952; 0.4560 0.8383 0.6932; 0.2091 0.6087 0.6843; 0.4679 0.1679 0.5972; 0.9547 0.6700 0.5963; 0.2077 0.9317 0.5926; 0.7103 0.4298 0.5917; 0.9515 0.9942 0.4989; 0.4449 0.4967 0.4987; 0.2009 0.2565 0.4956; 0.6935 0.7583 0.4948; 0.9373 0.3198 0.4015; 0.4396 0.8224 0.3989; 0.6952 0.0864 0.3980; 0.1833 0.5851 0.3967; 0.4415 0.1561 0.3040; 0.9176 0.6468 0.3028; 0.6643 0.4075 0.2994; 0.1890 0.9068 0.2975"}}, "run_times": ["a crystal's r²SCAN+rVV10 relaxation in VASP, with steps from PET-MAD, 2 runs (12 to 24 atoms): 255 to 776 s each on 16 vCPUs (AMD EPYC).", "a search of the faces with the learned potential PET-MAD, 5 runs (120 to 128 atoms): 695 to 2,247 s each on 16 vCPUs (AMD EPYC).", "a film's r²SCAN+rVV10 relaxation in VASP, with steps from PET-MAD, 12 runs (120 to 128 atoms): 789 to 1,607 s each on 32 vCPUs (AMD EPYC, Intel Xeon).", "relaxations with the learned potential PET-MAD, 5 runs (120 to 128 atoms): 43 to 111 s each on 8 vCPUs (AMD EPYC, Intel Xeon).", "a film's single points in VASP, in r²SCAN+rVV10, r²SCAN, PBEsol and the LDA, with Bader's charges by critic2, 2 runs (120 to 128 atoms): 1,688 to 2,395 s each on 32 vCPUs (AMD EPYC).", "a film's one-shot HSE06 single point in VASP, after one in r²SCAN+rVV10, 2 runs (120 to 128 atoms): 4,429 to 5,092 s each on 32 vCPUs (AMD EPYC).", "a crystal's single points in VASP, in r²SCAN+rVV10, r²SCAN, PBEsol and the LDA, with Bader's charges by critic2 (24 atoms): 374 s on 8 vCPUs (AMD EPYC).", "a crystal's one-shot HSE06 single point in VASP, after one in r²SCAN+rVV10, 2 runs (24 atoms): 281 to 952 s each on 16 vCPUs (AMD EPYC, Intel Xeon).", "a crystal's single points in VASP, in r²SCAN+rVV10, r²SCAN, PBEsol and the LDA, with Bader's charges by critic2, 2 runs (12 to 24 atoms): 322 to 505 s each on 16 vCPUs (AMD EPYC).", "a crystal's one-shot HSE06 single point in VASP, after one in r²SCAN+rVV10 (12 atoms): 210 s on 8 vCPUs (AMD EPYC).", "a molecule's r²SCAN+rVV10 relaxation in VASP, and its single points in the other functionals, 2 runs (3 to 4 atoms): 344 to 457 s each on 16 vCPUs (AMD EPYC, Intel Xeon)."]}